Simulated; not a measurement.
{"formula": "Nb2Ru3Sn2", "space_group": "R3m", "property": "Seebeck coefficient against doping and temperature", "of": {"carriers": "electrons"}, "method": {"name": "Boltzmann equation at a constant relaxation time, on HSE06's bands with spin–orbit coupling, as our own script fitted them to its levels and r²SCAN's", "program": "The DFT code and BoltzTraP2 26.3.1", "known_error": "In our tests on 16 doped crystals with gaps under 1 eV in r²SCAN, it missed 66 measured coefficients by 20 μV/K in the median, and nine in ten by under 70."}, "notes": ["BoltzTraP2 interpolated the bands from 240 k-points that symmetry leaves distinct, and misses further points near the edges by about 2 meV.", "In an intermetallic compound of a transition metal, HSE06 can make the gap far too wide.", "Each mass is that of one parabolic band with as many electrons and the same conductivity or Seebeck coefficient. Those are of the electrons alone, and count the undoped crystal's own among them.", "The values without an axis are for grains of all orientations side by side.", "While one sign of carrier conducts, the coefficient depends on how the relaxation time changes with energy, and not on its length. The second set of values has scattering in proportion to the density of states, which in doped crystals missed measurements by more, nearly always falling short, and sometimes had the wrong sign.", "The highest power factor is sought among the dopings of 10¹⁷ to 10²¹ per cm³ that give the coefficient the carriers' own sign, and leave the Fermi level within 0.5 eV of the gap.", "Doping only moves the Fermi level in the static crystal's bands, which is crude at 10²¹ per cm³. Phonon drag and polarons are left out, and whether the crystal can be so doped or so heated isn't calculated.", "The remaining notes are on the crystal's structure and ground state.", "In an intermetallic compound, boride, carbide or silicide of a transition metal, the gap in r²SCAN can be too wide as well as too narrow."], "caution": "Some of these results are doubtful; see the notes after them.", "values": {"net_doping_per_cm3": [1e+18, 1e+19, 1e+20, 1e+21], "seebeck_coefficient_microvolt_per_K": {"300 K": [-442, -250, -91, -19], "600 K": [-529, -339, -157, -40], "900 K": [-260, -375, -206, -66]}, "seebeck_coefficient_with_scattering_by_density_of_states_microvolt_per_K": {"300 K": [-386, -198, -55, 14], "600 K": [-475, -282, -105, 19], "900 K": [-381, -326, -145, 7]}, "seebeck_coefficient_by_axis_microvolt_per_K": {"a": {"300 K": [-443, -250, -92, -18], "600 K": [-530, -340, -158, -40], "900 K": [-224, -373, -207, -68]}, "c": {"300 K": [-442, -249, -90, -20], "600 K": [-529, -337, -156, -39], "900 K": [-326, -378, -204, -62]}}, "conductivity_over_relaxation_time_1e18_per_ohm_m_s": {"300 K": [0.09, 0.89, 8.1, 47], "600 K": [0.082, 0.8, 7.5, 43], "900 K": [0.21, 0.72, 6.5, 37]}, "conductivity_over_relaxation_time_by_axis_1e18_per_ohm_m_s": {"a": {"300 K": [0.082, 0.81, 7.5, 44], "600 K": [0.075, 0.74, 6.9, 41], "900 K": [0.2, 0.67, 6.0, 35]}, "c": {"300 K": [0.1, 1.0, 9.4, 54], "600 K": [0.094, 0.92, 8.5, 49], "900 K": [0.22, 0.82, 7.3, 42]}}, "undoped_seebeck_coefficient_microvolt_per_K": {"600 K": -253, "900 K": -155}, "undoped_seebeck_coefficient_with_scattering_by_density_of_states_microvolt_per_K": {"600 K": -511, "900 K": -355}, "undoped_seebeck_coefficient_by_axis_microvolt_per_K": {"a": {"600 K": -209, "900 K": -108}, "c": {"600 K": -331, "900 K": -245}}, "undoped_conductivity_over_relaxation_time_1e18_per_ohm_m_s": {"600 K": 0.011, "900 K": 0.18}, "undoped_conductivity_over_relaxation_time_by_axis_1e18_per_ohm_m_s": {"a": {"600 K": 0.01, "900 K": 0.18}, "c": {"600 K": 0.011, "900 K": 0.19}}, "undoped_carriers_of_each_sign_per_cm3": {"600 K": 9.1e+16, "900 K": 1.8e+18}, "fermi_level_above_the_conduction_band_bottom_eV": {"300 K": [-0.07, 0.0, 0.1, 0.4], "600 K": [-0.19, -0.07, 0.08, 0.37], "900 K": [-0.28, -0.16, 0.03, 0.33]}, "conductivity_mass_in_electron_masses": {"300 K": [0.31, 0.32, 0.35, 0.59], "600 K": [0.35, 0.35, 0.38, 0.65], "900 K": [0.41, 0.41, 0.44, 0.75]}, "seebeck_mass_in_electron_masses": {"300 K": [0.67, 0.68, 0.7, 0.62], "600 K": [0.69, 0.69, 0.71, 0.67], "900 K": [0.72, 0.72, 0.73, 0.75]}, "highest_power_factor_over_relaxation_time_1e10_W_per_m_K2_s": {"300 K": 7.4, "600 K": 19, "900 K": 29}, "doping_at_that_power_factor_per_cm3": {"300 K": 4e+19, "600 K": 1e+20, "900 K": 2e+20}, "seebeck_coefficient_at_that_power_factor_microvolt_per_K": {"300 K": -139, "600 K": -147, "900 K": -158}, "gap_of_these_bands_eV": 0.69}, "structure": {"cell": {"a": 4.44, "c": 21.544}, "sites": [["Nb", "3a", 0, 0, 0], ["Nb", "3a", 0, 0, 0.4931], ["Ru", "3a", 0, 0, 0.1235], ["Ru", "3a", 0, 0, 0.6191], ["Ru", "3a", 0, 0, 0.8717], ["Sn", "3a", 0, 0, 0.2535], ["Sn", "3a", 0, 0, 0.7425]], "relaxed_in": "r²SCAN", "starting_structure": "a calculated one from the Open Quantum Materials Database"}, "ground_state": {"method": "r²SCAN", "program": "dft", "energy_above_hull_meV_per_atom": 0, "magnetic_order": "none"}, "notes_on_the_results": {"notes": ["The bands are r²SCAN's, corrected by a fit to HSE06's own levels at 44 k-points. Near the edges the fit misses a point that is left out of it by about 6 meV, on average.", "The bands have a gap of 0.69 eV, against a gap of 0.26 eV in r²SCAN with spin–orbit coupling. HSE06 was made self-consistent on a thin k-mesh, which can widen a narrow gap by about 0.05 eV.", "Within 0.3 eV of their bottom, the conduction bands have minima at the zone-boundary point k = (0, 0.5, 1) (3 valleys). Here k is in the reciprocal axes of the conventional cell. Valleys with a barrier of under 15 meV between them count as one.", "The undoped crystal's own electrons and holes change the coefficient by 10 μV/K or more up to 10¹⁹ per cm³ at 900 K, and the second set's often at heavier doping and lower temperature too. Those values hang on the gap, and on giving electrons and holes the same relaxation time.", "The undoped values hang on the gap, and the coefficient above all on the assumption that electrons and holes have the same relaxation time. At 600 K they hold only for a perfect crystal, since a real one's defects can outnumber so few carriers. At 300 K the gap is too wide for the sums to give them."]}, "run_times": {"this_property": ["r²SCAN+SOC single point with band energies, 4 runs (7 atoms, 196 k-points): from 11 s (bands at 20 k-points) to 29 s (bands at 111 k-points) on 16 vCPUs (AMD EPYC), summing to 80 s.", "r²SCAN+SOC single point with band energies (7 atoms, 196 k-points, bands at 8 k-points): 27 s on 4 vCPUs (AMD EPYC).", "Gaussian-process model of a hybrid's correction to the bands, 3 runs: 1 to 2 s each on 4 vCPUs, summing to 4 s.", "HSE06+SOC single point with band energies, 2 runs (7 atoms, 32 k-points, light settings): 2.1 min (bands at 20 k-points) and 2.6 min (bands at 16 k-points) on 16 vCPUs (AMD EPYC).", "BoltzTraP2, band interpolation and Boltzmann transport (7 atoms, 18 bands, 240 irreducible k-points): 8 s on 4 vCPUs (Intel Xeon).", "BoltzTraP2, band interpolation and search for valleys (7 atoms, 18 bands, 240 irreducible k-points): 4 s on 4 vCPUs (AMD EPYC).", "Together these used 99 vCPU-minutes."]}}